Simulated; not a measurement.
{"formula": "RbK3(NO3)4", "space_group": "R32", "property": "band gap", "method": {"name": "HSE06, without phonons or spin–orbit coupling, but for the values that name the coupling", "program": "dft", "known_error": "In our tests on crystals other than halides to which it gave 4 to 6 eV, HSE06 missed 14 measured band gaps by 0.4 eV on average, nearly always too narrow, and 28 edges of absorption by as much, either way."}, "notes": ["The nitrate ion also absorbs light near 4.1 eV, by an excitation within the ion, which a band gap leaves out (in water at 303 nm: Holliman et al., 2017, Sci. Rep. 7, 11105).", "Coordinates of k are in the reciprocal axes of the conventional cell."], "structure": {"cell": {"a": 11.274, "c": 9.78}, "sites": [["Rb", "3a", 0, 0, 0], ["K", "9d", 0.5137, 0, 0], ["N", "3b", 0, 0, 0.5], ["N", "9e", 0.4859, 0, 0.5], ["O", "9e", 0.5971, 0, 0.5], ["O", "9e", 0.8889, 0, 0.5], ["O", "18f", 0.0418, 0.2226, 0.8246]], "relaxed_in": "r²SCAN", "starting_structure": "a calculated one from the Alexandria database"}, "values": {"band_gap_eV": 5.11, "gap_type": "indirect", "valence_top_at": "Γ", "conduction_bottom_at": "zone-boundary point k = (0, 1, 0.5)", "least_direct_gap_eV": 5.21, "least_direct_gap_at": "zone-boundary point k = (0, 1, 0.5)", "band_gap_with_spin_orbit_eV": 5.11}, "ground_state": {"method": "r²SCAN", "program": "dft", "energy_above_hull_meV_per_atom": 31, "band_gap_eV": 3.63, "magnetic_order": "none"}, "notes_on_the_results": {"notes": ["Spin–orbit coupling doesn't change the gap in r²SCAN on this structure, and so is taken not to change HSE06's."]}, "run_times": {"this_property": ["HSE06 single point with band energies (20 atoms, 3×3×3 k-mesh, bands at 3 k-points): 33 s on 16 vCPUs (Intel Xeon).", "r²SCAN+SOC single point with band energies (20 atoms, 28 k-points, with a search for the band edges over many further k-points): 58 s on 16 vCPUs (Intel Xeon).", "Together these used 24 vCPU-minutes.", "Of these, the runs added for a study of the band edges with spin–orbit coupling (methods run: r²SCAN+SOC) used 15 vCPU-minutes.", "A calculation may also rest on runs that weren't added for it."]}}